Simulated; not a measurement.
{"formula": "CuZnMo2O8", "space_group": "P1", "property": "relaxed structure and formation energy", "method": {"name": "r²SCAN", "program": "dft", "known_error": "On oxides and halides in our tests, it missed measured formation enthalpies by 0.07 eV per atom and volumes by 1% on average. Its competing phases and elements may have used any of our builds. Put on one zero, their energies agreed within 0.13 meV per atom in nine of ten, but about one magnetic run in fifty ended in another state."}, "notes": ["The hull is built from a list of measured and predicted phases of these elements, in the same method. Most of those were relaxed by a learned potential and then loosely by DFT, which in a few left the potential's cell as it was.", "In our tests the cohesive energies of 22 transition metals missed by 0.4 eV per atom on average, and a compound carries its elements' errors in proportion.", "A label such as Cu1 counts that element's sites, in the structure's order.", "The formation energy is relative to fcc Cu, hcp Zn, bcc Mo and O₂ molecules.", "Our list of phases has no other structure of this formula, so none was compared.", "The relaxed crystal is itself among the listed phases, one from the Materials Project.", "r²SCAN can choose the wrong magnetic order, or give one to a crystal that really has none."], "caution": "Some of these results are doubtful; see the notes after them.", "structure": {"cell": {"a": 6.834, "b": 8.386, "c": 9.81, "alpha": 99.71, "beta": 106.28, "gamma": 101.08}, "sites": [["Cu", "1a", 0, 0, 0], ["Cu", "1a", 0.2222, 0.6141, 0.5981], ["Cu", "1a", 0.7111, 1.0037, 0.4153], ["Zn", "1a", 0.4297, 0.2012, 0.2217], ["Zn", "1a", 0.5005, 0.4142, 0.7925], ["Zn", "1a", 0.9315, 0.616, 0.0175], ["Mo", "1a", 0.1659, 0.9187, 0.3513], ["Mo", "1a", 0.4447, 0.0045, 0.8838], ["Mo", "1a", 0.4891, 0.6103, 0.1346], ["Mo", "1a", 0.7714, 0.7009, 0.6723], ["Mo", "1a", 0.9533, 0.3063, 0.7436], ["Mo", "1a", 0.9768, 0.3147, 0.263], ["O", "1a", 0.0153, 0.0284, 0.4326], ["O", "1a", -0.0038, 0.1632, 0.8481], ["O", "1a", 0.0153, 0.8282, 0.1652], ["O", "1a", 0.1091, 0.1735, 0.1816], ["O", "1a", 0.1376, 0.4188, 0.4405], ["O", "1a", 0.2033, 0.4169, 0.7456], ["O", "1a", 0.2189, 0.7616, 0.4369], ["O", "1a", 0.2343, 0.6175, 0.0436], ["O", "1a", 0.3147, 0.0355, 0.0206], ["O", "1a", 0.3126, 0.8166, 0.7514], ["O", "1a", 0.4199, 0.0487, 0.3606], ["O", "1a", 0.4595, 0.176, 0.8016], ["O", "1a", 0.4733, 0.4394, 0.218], ["O", "1a", 0.5138, 0.5718, 0.6534], ["O", "1a", 0.6215, 0.7993, 0.2663], ["O", "1a", 0.6101, 0.5766, 0.994], ["O", "1a", 0.7014, -0.0024, 0.9742], ["O", "1a", 0.7243, 0.8601, 0.5892], ["O", "1a", 0.7295, 0.2028, 0.2615], ["O", "1a", 0.7923, 0.2012, 0.5662], ["O", "1a", 0.8166, 0.4468, 0.8216], ["O", "1a", 0.9187, 0.7899, 0.8637], ["O", "1a", 0.932, 0.4593, 0.1584], ["O", "1a", 0.9193, 0.5924, 0.5876]], "relaxed_in": "r²SCAN", "before_relaxation": {"source": "a calculated one from the Materials Project", "space_group": "P1", "cell": {"a": 6.919, "b": 8.571, "c": 10.079, "alpha": 100.69, "beta": 106.46, "gamma": 101.01}, "sites": [["Cu", "1a", 0, 0, 0], ["Cu", "1a", 0.2188, 0.6077, 0.6041], ["Cu", "1a", 0.703, 0.9925, 0.4158], ["Zn", "1a", 0.4249, 0.1895, 0.2281], ["Zn", "1a", 0.4956, 0.4118, 0.7909], ["Zn", "1a", 0.9207, 0.5931, 0.0261], ["Mo", "1a", 0.1601, 0.9038, 0.3537], ["Mo", "1a", 0.4485, 0.0079, 0.8906], ["Mo", "1a", 0.4764, 0.5943, 0.1318], ["Mo", "1a", 0.7656, 0.6988, 0.6704], ["Mo", "1a", 0.9548, 0.3093, 0.7477], ["Mo", "1a", 0.9649, 0.2951, 0.2637], ["O", "1a", 0.0001, 0.0105, 0.4287], ["O", "1a", 0.0118, 0.1805, 0.8606], ["O", "1a", 0.0177, 0.8078, 0.1676], ["O", "1a", 0.1096, 0.1567, 0.1902], ["O", "1a", 0.1269, 0.4095, 0.4372], ["O", "1a", 0.2009, 0.4193, 0.7403], ["O", "1a", 0.2091, 0.7495, 0.4404], ["O", "1a", 0.2157, 0.5869, 0.036], ["O", "1a", 0.3109, 0.0287, 0.0237], ["O", "1a", 0.3269, 0.8185, 0.7582], ["O", "1a", 0.417, 0.0387, 0.3705], ["O", "1a", 0.4515, 0.1764, 0.8084], ["O", "1a", 0.4732, 0.4258, 0.2145], ["O", "1a", 0.5043, 0.567, 0.6478], ["O", "1a", 0.5973, 0.7865, 0.2624], ["O", "1a", 0.6037, 0.5704, 0.9945], ["O", "1a", 0.7119, 0.0134, 0.9844], ["O", "1a", 0.7179, 0.8536, 0.5849], ["O", "1a", 0.7209, 0.185, 0.2711], ["O", "1a", 0.7942, 0.1892, 0.5744], ["O", "1a", 0.8079, 0.4489, 0.8187], ["O", "1a", 0.9074, 0.7969, 0.8582], ["O", "1a", 0.9097, 0.4289, 0.1526], ["O", "1a", 0.9246, 0.5936, 0.5921]]}}, "values": {"formation_energy_eV_per_atom": -1.8, "energy_above_hull_meV_per_atom": 16, "cohesive_energy_eV_per_atom": 5.08, "band_gap_eV": 0.98, "gap_is_direct": false, "least_direct_gap_eV": 0.99, "density_g_per_cm3": 4.34, "volume_Å3_per_atom": 14.3, "magnetic_order": "ferromagnetic", "kind_of_order_is_decided_in_this_method": false, "net_moment_μB_per_formula_unit": 1.0, "dimensions_of_bonding": 3, "is_polar": true, "nearest_neighbours_Å": {"Mo–O": 1.71, "Cu–O": 1.9, "Zn–O": 1.96}, "neighbours": {"Cu1, Cu2 and Cu3": "6 O at 1.90 to 2.44 Å [CuO₆ octahedron, uneven bonds, angles 76 to 106°]", "Zn1 and Zn2": "5 O at 1.96 to 2.07 Å", "Zn3": "6 O at 1.97 to 2.27 Å [ZnO₆ octahedron, uneven bonds, angles 80 to 101°]", "Mo1, Mo2, Mo3, Mo4, Mo5 and Mo6": "4 O at 1.71 to 1.83 Å [MoO₄ tetrahedron, angles 105 to 114°]", "O1, O2, O7, O17 and O24": "1 Mo at 1.72 to 1.77 Å and 1 Cu at 1.98 to 2.18 Å (Mo–O–Cu 137 to 167°)", "O3, O6 and O19": "1 Mo at 1.76 to 1.77 Å, 1 Zn at 1.96 to 1.97 Å (Mo–O–Zn 141 to 145°) and 1 Cu at 2.34 to 2.44 Å", "O4, O9, O11, O14 and O22": "1 Mo at 1.81 to 1.83 Å, 1 Cu at 1.90 to 2.06 Å and 1 Zn at 2.02 to 2.27 Å", "O5, O10, O15 and O20": "1 Mo at 1.75 to 1.76 Å and 1 Cu at 1.90 to 1.94 Å (Mo–O–Cu 147 to 168°)", "O8, O12, O13 and O23": "1 Mo at 1.73 to 1.77 Å and 1 Zn at 1.97 to 2.06 Å (Mo–O–Zn 155 to 167°)", "O16 and O21": "1 Mo at 1.81 to 1.83 Å and 2 Zn at 2.03 to 2.10 Å", "O18": "1 Mo at 1.71 Å and 1 Cu at 2.24 Å (Mo–O–Cu 156°)"}, "shortest_distances_of_other_pairs_Å": {"Cu–Zn": 3.08, "Zn–Zn": 3.1, "Zn–Mo": 3.33, "Cu–Mo": 3.43, "Mo–Mo": 3.85}, "lowest_mixture_of_other_formulas": [{"formula": "CuMoO4", "space_group": "P-1", "share_of_atoms": 0.5, "formation_energy_eV_per_atom": -1.65, "structure_is_from": "the Materials Project"}, {"formula": "ZnMoO4", "space_group": "P2/c", "share_of_atoms": 0.5, "formation_energy_eV_per_atom": -1.983, "structure_is_from": "the Materials Project"}], "energy_above_that_mixture_meV_per_atom": 16}, "notes_on_the_results": {"notes": ["DFT reaches this structure both by itself and after a learned potential has taken the relaxation's first steps. No distortion of lower symmetry was looked for, except any that an order of spins or orbitals brings, so the crystal may be unstable against one.", "The lowest orders that were compared lie within 1 meV per magnetic atom of each other, so in this method the crystal would order only below about 10 K, if at all, unless other pairs of spins couple more strongly.", "Through its 6 O, Cu1 shares edges with 2 Zn, and corners with 6 Mo. Through their 6 O, Cu2 and Cu3 each share an edge with 1 Zn, and corners with 6 Mo. Through its 5 O, Zn1 shares edges with 2 Cu, and corners with 5 Mo. Through its 5 O, Zn2 shares edges with 1 Cu and 1 Zn, and corners with 5 Mo. Through its 6 O, Zn3 shares edges with 1 Cu and 1 Zn, and corners with 6 Mo. Through its 4 O, each Mo shares corners with 1 to 4 Cu and 2 to 4 Zn.", "The ZnMoO₄ in the mixture lies 2 meV per atom below a measured form, which is in space group P-1 (COD 1528282).", "The magnetic order is undecided, since the lowest states are too close to rank with confidence.", "The gap depends on the order: in r²SCAN and on the same k-points, another state, with opposed spins and no net moment, has a gap that is 0.10 eV wider.", "The band gap is indirect, from Γ to a point near k = (0.4, 0.19, 0.22). Both edges of the gap belong to the minority spin. The least direct gap within one spin lies at a point near k = (−0.56, 0.15, 0.15). Here k is in the reciprocal axes of the conventional cell.", "Without a U, the gap in r²SCAN of a compound with moments on an open d shell can be several times too narrow."]}, "run_times": {"relaxation_and_ground_state": ["The learned potential PET-MAD, first guess at the structure, which DFT may not use (36 atoms): 27 s on 4 vCPUs (AMD EPYC).", "r²SCAN single point, 45 runs: from 24 s (36 atoms, 45 k-points, light settings) to 3.1 min (72 atoms, 48 k-points, spin-polarised) on 16 vCPUs (AMD EPYC), summing to 49 min.", "r²SCAN relaxation, 2 runs (36 atoms, spin-polarised): 53 s (24 k-points, 6 steps) and 2.0 min (45 k-points, 7 steps) on 16 vCPUs (AMD EPYC).", "r²SCAN single point with band energies, 3 runs (36 atoms, 96 k-points, spin-polarised): from 1.9 min (bands at 15 k-points) to 3.6 min (bands at 156 k-points) on 16 vCPUs (AMD EPYC), summing to 7.6 min.", "Together these used 16 vCPU-hours."]}}